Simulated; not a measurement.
{"formula": "Sr2CePaO6", "space_group": "P2_1/c", "property": "effective masses", "method": {"name": "r²SCAN without spin–orbit coupling or phonons, as the bare bands' conductivity masses, averaged over each edge's carriers at 300 K", "program": "The DFT code and BoltzTraP2 26.3.1"}, "notes": ["A carrier's mass is the harmonic mean over directions.", "The distance to the next band is the least at one k-point, among the states within 0.1 eV of the edge.", "A density-of-states mass is that of one band with both spins which would hold as many carriers.", "The moments are held in their order, which a real crystal may have lost at 300 K. Another order, even of nearly the same energy, can halve or double a heavy mass.", "Values are capped at 50 mₑ. A heavier mass is only rough, and the interpolation's noise can make it far too light.", "In reality an actinide's 5f bands are much changed by spin–orbit coupling and by correlation, which are left out, so the figures for any edge that is made of them are only a rough guide.", "Coordinates of k are in the reciprocal axes of the conventional cell.", "The remaining notes are on the crystal's structure and ground state.", "Few compounds of Pa have been made, so a missing competing phase is likelier than usual.", "r²SCAN leaves the 4f electron of trivalent Ce at the Fermi level, which can make an insulator a metal. A partly filled 4f shell has several states in r²SCAN, and a calculation can end in one that is up to 0.1 eV per atom above the lowest.", "Beside the open 4f shell of trivalent Ce, Eu or Yb, the gap in r²SCAN usually opens at the 4f levels, and was 4 to 8 times too narrow in our tests on five oxides.", "r²SCAN can choose the wrong magnetic order, or give one to a crystal that really has none."], "caution": "Some of these results are doubtful; see the notes after them.", "structure": {"cell": {"a": 6.049, "b": 6.233, "c": 10.566, "beta": 124.81}, "sites": [["Sr", "4e", 0.2334, 0.048, 0.7474], ["Ce", "2a", 0, 0, 0], ["Pa", "2d", 0.5, 0, 0.5], ["O", "4e", 0.1526, 0.1881, 0.4436], ["O", "4e", 0.2456, 0.7126, 0.4326], ["O", "4e", 0.3772, 0.0529, 0.2625]], "relaxed_in": "r²SCAN", "starting_structure": "a calculated one from the Alexandria database"}, "values": {"electron_mass_mₑ": 29, "electron_masses_by_direction_mₑ": {"at 13° from a": 15, "at 13° from the normal to the ab plane": 42, "along b": "over 50"}, "electron_density_of_states_mass_mₑ": 14, "effective_density_of_conduction_states_at_300_K_per_cm3": 1.3e+21, "conduction_bottom_at": "zone-boundary point k = (0.5, 0, 0)", "distance_to_the_next_conduction_band_of_its_spin_eV": 0.0, "distance_to_the_conduction_bottom_of_the_other_spin_eV": 0.01, "hole_mass_mₑ": "over 50", "hole_masses_by_direction_mₑ": {"at 17° from a": "over 50", "at 17° from the normal to the ab plane": "over 50", "along b": "over 50"}, "hole_density_of_states_mass_mₑ": 29, "effective_density_of_valence_states_at_300_K_per_cm3": 4e+21, "valence_top_at": "Γ", "distance_to_the_next_valence_band_of_its_spin_eV": 0.0, "distance_to_the_valence_top_of_the_other_spin_eV": "over 3"}, "ground_state": {"method": "r²SCAN", "program": "dft", "energy_above_hull_meV_per_atom": 0, "magnetic_order": "ferromagnetic", "kind_of_order_is_decided_in_this_method": false}, "notes_on_the_results": {"notes": ["Electrons, whose edge lies at the zone-boundary point k = (0.5, 0, 0): 15.2 mₑ at 13° from a, 41.5 at 13° from the normal to the ab plane and 74 along b, with a harmonic mean of 29.0. Their density-of-states mass, that of one band with both spins which would hold as many carriers as all their valleys do, is 13.5 mₑ. At the edge's own wavevector, the next band of its spin lies 0.06 eV higher. Among the states within 0.1 eV of the edge, that vertical distance falls to zero. The other spin's edge lies about 0.01 eV higher.", "The valence band comes within 0.02 eV of its top at the zone-boundary point k = (0.5, 0, 0) too.", "Holes, whose edge lies at Γ: 160 mₑ at 17° from a, 600 at 17° from the normal to the ab plane and 750 along b, with a harmonic mean of 330. Their band comes within 0.02 eV of that edge at the zone-boundary point k = (0.5, 0, 0), where the gap counts as direct. Their density-of-states mass, that of one band with both spins which would hold as many carriers as all their valleys do, is 29.5 mₑ. At the edge's own wavevector, the next band of its spin lies 0.02 eV lower. Among the states within 0.1 eV of the edge, that vertical distance falls to zero. The other spin's edge lies about 3.53 eV lower.", "The gap of these bands, 0.33 eV, is well under HSE06's, 2.97, so their edges may be other states than the real ones, or have other shapes.", "The conduction band may be cerium's 4f, which r²SCAN misplaces.", "The remaining notes are on the crystal's structure and ground state.", "The magnetic order is undecided, since the lowest states are too close to rank with confidence."], "on_the_method": {"known_error": "We have no test on magnets or on bands as narrow as its electrons' and holes', whose masses depend strongly on the functional, and whose real carriers often hop as small polarons."}}, "run_times": {"this_property": ["r²SCAN single point with band energies, 5 runs (20 atoms, 120 k-points, spin-polarised): from 29 s (bands at 64 k-points) to 96 s (bands at 320 k-points) on 16 vCPUs, summing to 4.7 min.", "BoltzTraP2, band interpolation and Boltzmann transport (20 atoms, 7 bands, 79 irreducible k-points): 4 s on 4 vCPUs (Intel Xeon).", "Together these used 76 vCPU-minutes."]}}